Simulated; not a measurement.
{"formula": "Ac2HgOsO8", "space_group": "C2/m", "property": "relaxed structure and formation energy", "method": {"name": "r²SCAN", "program": "dft", "known_error": "On oxides and halides in our tests, it missed measured formation enthalpies by 0.07 eV per atom and volumes by 1% on average."}, "notes": ["A learned potential took the relaxation's first steps, and DFT finished it. No distortion of lower symmetry was looked for, except any that an order of spins or orbitals brings, so the crystal may be unstable against one.", "The values with spin–orbit coupling rest on a further run, with no atom moved. All the others leave it out.", "The hull is built from a list of measured and predicted phases of these elements, in the same method. Most of those were relaxed by a learned potential and then loosely by DFT, which in a few left the potential's cell as it was.", "In our tests the cohesive energies of 22 transition metals missed by 0.4 eV per atom on average, and a compound carries its elements' errors in proportion.", "A label such as O1 counts that element's sites, in the structure's order.", "Our list of phases has no other structure of this formula, so none was compared.", "Actinium has no stable isotope, so this crystal is radioactive.", "The gap in r²SCAN is typically 20 to 30% too narrow, by our tests."], "structure": {"cell": {"a": 6.649, "b": 7.22, "c": 8.046, "beta": 95.13}, "sites": [["Hg", "2a", 0, 0, 0], ["Ac", "4i", 0.4452, 0, 0.7474], ["Os", "2c", 0, 0, 0.5], ["O", "4i", 0.2644, 0, 0.4513], ["O", "4i", 0.297, 0, 0.0192], ["O", "8j", 0.0656, 0.1769, 0.6635]], "relaxed_in": "r²SCAN", "before_relaxation": {"source": "a calculated one from the Alexandria database", "space_group": "C2/m", "cell": {"a": 6.701, "b": 7.31, "c": 8.098, "beta": 95.21}, "sites": [["Hg", "2a", 0, 0, 0], ["Ac", "4i", 0.4472, 0, 0.7474], ["Os", "2c", 0, 0, 0.5], ["O", "4i", 0.2673, 0, 0.4526], ["O", "4i", 0.3001, 0, 0.0178], ["O", "8j", 0.0649, 0.1776, 0.6649]]}}, "values": {"formation_energy_eV_per_atom": -2.073, "energy_above_hull_meV_per_atom": 0, "cohesive_energy_eV_per_atom": 5.27, "band_gap_eV": 1.2, "gap_is_direct": false, "least_direct_gap_eV": 1.31, "density_g_per_cm3": 8.4, "volume_Å3_per_atom": 16.03, "magnetic_order": "none", "formation_energy_with_spin_orbit_eV_per_atom": -2.074, "band_gap_with_spin_orbit_eV": 1.14, "least_direct_gap_with_spin_orbit_eV": 1.22, "dimensions_of_bonding": 3, "is_polar": false, "nearest_neighbours_Å": {"Os–O": 1.84, "Hg–O": 1.97, "Ac–O": 2.43}, "neighbours": {"Hg": "2 O at 1.97 Å (180° apart)", "Ac": "8 O at 2.43 to 2.86 Å", "Os": "6 O (2 at 1.84 and 4 at 1.86 Å) [OsO₆ octahedron, angles 87 to 93°]", "O1": "1 Os at 1.84 Å and 2 Ac at 2.57 and 2.61 Å", "O2": "1 Hg at 1.97 Å and 2 Ac at 2.43 and 2.48 Å", "O3": "1 Os at 1.86 Å and 2 Ac at 2.58 and 2.86 Å"}, "shortest_distances_of_other_pairs_Å": {"Ac–Os": 3.42, "Hg–Ac": 3.74}, "lowest_mixture_of_other_formulas": [{"formula": "Ac3Os2O10", "space_group": "C2/m", "share_of_atoms": 0.625, "formation_energy_eV_per_atom": -2.552, "structure_is_by_analogy": true}, {"formula": "Ac2HgO4", "space_group": "C2/m", "share_of_atoms": 0.146, "formation_energy_eV_per_atom": -2.781, "structure_is_by_analogy": true}, {"formula": "HgO", "space_group": "Pnma", "share_of_atoms": 0.125, "formation_energy_eV_per_atom": -0.403, "structure_is_from": "the Materials Project"}, {"formula": "O2", "space_group": "C2/m", "share_of_atoms": 0.104, "formation_energy_eV_per_atom": -0.028, "structure_is_from": "the Materials Project"}], "energy_above_that_mixture_meV_per_atom": -19}, "notes_on_the_results": {"notes": ["Through its 8 O, Ac shares a face with 1 Os, edges with 2 Ac, and corners with 4 Ac and 3 Os. Through its 6 O, Os shares faces with 2 Ac, and corners with 6 Ac. That count leaves out Hg.", "The formation energy is relative to solid Hg, fcc Ac, hcp Os and O₂ molecules.", "No moments survive from a start with parallel spins.", "The band gap is indirect, from Γ to the zone-boundary point k = (0.5, 0.5, −0.5). The least direct gap lies at the zone-boundary point k = (0, 1, 0.5). Here k is in the reciprocal axes of the conventional cell."]}, "run_times": {"relaxation_and_ground_state": ["The learned potential PET-MAD, first guess at the structure, which DFT may not use (12 atoms): 14 s on 4 vCPUs (AMD EPYC).", "r²SCAN single point, 3 runs (12 atoms): from 14 s (30 k-points) to 51 s (75 k-points, spin-polarised) on 4 vCPUs (Intel Xeon), summing to 94 s.", "r²SCAN relaxation (12 atoms, 75 k-points, 9 steps): 34 s on 16 vCPUs (Intel Xeon).", "r²SCAN single point with band energies (12 atoms, 75 k-points, bands at 117 k-points): 8 s on 16 vCPUs (AMD EPYC).", "r²SCAN single point with band energies (12 atoms, 75 k-points, bands at 65 k-points): 34 s on 4 vCPUs (Intel Xeon).", "r²SCAN+SOC single point with band energies (12 atoms, 30 k-points, bands at 11 k-points): 28 s on 16 vCPUs (Intel Xeon).", "Together these used 28 vCPU-minutes."]}}